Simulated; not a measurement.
{"formula": "InVO4", "space_group": "I4_1/amd", "property": "dielectric response", "method": {"name": "r²SCAN perturbation theory, at 0 K", "program": "dft", "known_error": "In our tests against measurements, in r²SCAN, electronic permittivities under 5, in transition metals' compounds, were typically 10% off (4 crystals), and static ones from 20 to 40 were 16% off (20, mostly measured at room temperature)."}, "notes": ["The indices and the reflectance, at normal incidence, hold well below the gap and above the vibrations, and the polarisability is by Clausius and Mossotti's relation. A single permittivity is a mean over directions, and the single index and the reflectance follow from the mean electronic permittivity. The principal indices are listed lowest first, and the birefringence is their spread.", "Tensors have x along a and y in the plane of a and b, and a Born tensor is that of the atom at its site's listed position, with a row for each direction of the field.", "The listed frequencies are harmonic, at Γ and transverse, with each degenerate set given once. Stability away from Γ wasn't calculated.", "The remaining notes are on the crystal's structure and ground state.", "In our tests on thirteen oxides of pentavalent V, the gap in r²SCAN was from 13% narrower than the measured one to 30% wider, and more often wider."], "caution": "Some of these results are doubtful; see the notes after them.", "values": {"static_permittivity": 20.3, "electronic_permittivity": 4.44, "ionic_permittivity": 15.8, "refractive_index": 2.11, "principal_refractive_indices": [2.062, 2.062, 2.198], "birefringence": 0.137, "reflectance_below_the_gap": 0.127, "electronic_polarisability_Å3_per_formula_unit": 9.36, "static_permittivity_tensor": [[9.42, 0, 0], [0, 9.42, 0], [0, 0, 42.0]], "electronic_permittivity_tensor": [[4.25, 0, 0], [0, 4.25, 0], [0, 0, 4.83]], "born_charges_e": [{"site": "In", "mean": 4.3, "tensor": [[4.05, 0, 0], [0, 4.05, 0], [0, 0, 4.81]]}, {"site": "V", "mean": 4.02, "tensor": [[3.72, 0, 0], [0, 3.72, 0], [0, 0, 4.62]]}, {"site": "O", "mean": -2.08, "tensor": [[-0.88, 0, 0], [0, -3.0, -1.39], [0, -1.42, -2.36]]}], "infrared_active_frequencies_cm-1": [113, 175, 219, 324, 403, 790, 793], "permittivity_that_each_adds": [11.7, 0.09, 2.19, 0.0, 0.0, 0.66, 1.17], "other_optical_frequencies_cm-1": [47, 97, 105, 141, 198, 252, 258, 289, 337, 357, 387, 417, 471, 772, 865, 905, 927], "highest_polar_longitudinal_frequency_cm-1": 953}, "measured": ["Measured on InVO4 (Cmcm): highest zone-centre phonon 918 cm⁻¹ (Raman)."], "structure": {"origin_choice": 2, "cell": {"a": 6.807, "c": 6.33}, "sites": [["In", "4a", 0, 0.75, 0.125], ["V", "4b", 0, 0.25, 0.375], ["O", "16h", 0, 0.0551, 0.2051]], "relaxed_in": "r²SCAN", "starting_structure": "a calculated one from the Open Quantum Materials Database"}, "ground_state": {"method": "r²SCAN", "program": "dft", "energy_above_hull_meV_per_atom": 61, "magnetic_order": "none"}, "notes_on_the_results": {"notes": ["The k-mesh may be coarse for the vibrations. It wasn't refined further, since a small error in their forces would change the static permittivity by under 4%.", "Of the 15.8 that the ions add to the mean permittivity, 11.7 comes from the vibration at 113 cm⁻¹ (kinetic energy 47% O and 46% In) and 2.19 from that at 219 cm⁻¹ (49% O and 43% In). The polar vibrations' mean frequency, weighted by what each adds and taken over inverse squares, is 128 cm⁻¹.", "The lowest optical vibration's kinetic energy is 48% In and 46% O, and the highest one's 100% O.", "The structure's symmetry forbids piezoelectricity.", "The remaining notes are on the crystal's structure and ground state.", "The crystal lies 61 meV per atom above another structure of this formula, a measured one (COD 2106117) in space group Cmcm."]}, "run_times": {"this_property": ["r²SCAN DFPT Γ-point phonons, permittivity and Born charges with their ground state (12 atoms, 4×4×4 k-mesh, further k-points of its own for the field's response): 20 s on 16 vCPUs (Intel Xeon)."]}}